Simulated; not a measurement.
{"formula": "AuTcBr6", "space_group": "C2/m", "property": "relaxed structure and formation energy", "method": {"name": "r²SCAN+rVV10", "program": "dft", "known_error": "On crystals of molecules or chains in our tests, it missed measured formation enthalpies by 0.07 eV per atom and volumes by 3% on average. Its competing phases and elements may have used any of our builds. Put on one zero, their energies agreed within 0.13 meV per atom in nine of ten, but about one magnetic run in fifty ended in another state."}, "notes": ["The values with spin–orbit coupling rest on a further run, with no atom moved and the spins started along c. All the others leave it out.", "The hull is built from a list of measured and predicted phases of these elements, in the same method. Most of those were relaxed by a learned potential and then loosely by DFT, which in a few left the potential's cell as it was.", "In our tests the cohesive energies of 22 transition metals missed by 0.4 eV per atom on average, and a compound carries its elements' errors in proportion.", "The density takes Tc's mass number as 98.", "A label such as Br1 counts that element's sites, in the structure's order.", "The formation energy is relative to fcc Au, hcp Tc and solid Br₂.", "Our list of phases has no other structure of this formula, so none was compared.", "Technetium has no stable isotope, so this crystal is radioactive.", "Its gap is called direct or indirect in the zone of the magnetic cell, which is 4 times as large as the crystal's primitive cell and folds its bands.", "Without a U, the gap in r²SCAN+rVV10 of a compound with moments on an open d shell can be several times too narrow.", "r²SCAN+rVV10 can choose the wrong magnetic order, or give one to a crystal that really has none."], "caution": "Some of these results are doubtful; see the notes after them.", "values": {"formation_energy_eV_per_atom": -0.368, "energy_above_hull_meV_per_atom": 43, "cohesive_energy_eV_per_atom": 2.79, "band_gap_eV": 0.47, "gap_is_direct": false, "least_direct_gap_eV": 0.54, "density_g_per_cm3": 5.66, "volume_Å3_per_atom": 28.38, "magnetic_order": "antiferromagnetic", "kind_of_order_is_decided_in_this_method": true, "net_moment_μB_per_formula_unit": 0.0, "formation_energy_with_spin_orbit_eV_per_atom": -0.362, "band_gap_with_spin_orbit_eV": 0.46, "dimensions_of_bonding": 1, "is_polar": false, "nearest_neighbours_Å": {"Tc–Br": 2.47, "Au–Br": 2.59}, "neighbours": {"Au": "6 Br (4 at 2.59 and 2 at 3.22 Å) [AuBr₄ square]", "Tc": "6 Br (2 at 2.47 and 4 at 2.54 Å) [TcBr₆ octahedron]", "Br1": "1 Tc at 2.47 Å and 1 Au at 3.22 Å (Tc–Br–Au 180°)", "Br2": "1 Tc at 2.54 Å and 1 Au at 2.59 Å (Tc–Br–Au 91°)"}, "shortest_distances_of_other_pairs_Å": {"Au–Tc": 3.66}, "lowest_mixture_of_other_formulas": [{"formula": "TcBr4", "space_group": "Pbca", "share_of_atoms": 0.625, "formation_energy_eV_per_atom": -0.566, "structure_is_from": "the Materials Project"}, {"formula": "AuBr3", "space_group": "P2_1/c", "share_of_atoms": 0.333, "formation_energy_eV_per_atom": -0.172, "structure_is_from": "the Materials Project"}, {"formula": "Au", "share_of_atoms": 0.042}], "energy_above_that_mixture_meV_per_atom": 43}, "structure": {"cell": {"a": 6.777, "b": 10.919, "c": 7.313, "beta": 122.96}, "sites": [["Au", "2a", 0, 0, 0], ["Tc", "2c", 0, 0, 0.5], ["Br", "4i", 0.4342, 0, 0.7158], ["Br", "8j", -0.0023, 0.1647, 0.253]], "relaxed_in": "r²SCAN+rVV10", "before_relaxation": {"source": "a calculated one from the Alexandria database", "space_group": "C2/m", "cell": {"a": 7.458, "b": 11.362, "c": 7.401, "beta": 118.55}, "sites": [["Au", "2a", 0, 0, 0], ["Tc", "2c", 0, 0, 0.5], ["Br", "4i", 0.3779, 0, 0.6948], ["Br", "8j", 0.0109, 0.1581, 0.2585]]}}, "notes_on_the_results": {"notes": ["DFT reaches this structure both by itself and after a learned potential has taken the relaxation's first steps. No distortion of lower symmetry was looked for, except any that an order of spins or orbitals brings, so the crystal may be unstable against one.", "Through its 6 Br, Au shares edges with 2 Tc, and corners with 2 Tc. Through its 6 Br, Tc shares edges with 2 Au, and corners with 2 Au.", "The strongest bonds, judged by their lengths, form chains, and the shortest contact between those is Au–Br at 3.22 Å.", "In its magnetic order, a distortion shifts atoms by up to 0.01 Å, which is averaged out in the structure that is given."]}, "run_times": {"relaxation_and_ground_state": ["The learned potential PET-MAD, first guess at the structure, which DFT may not use (8 atoms): 18 s on 4 vCPUs (Intel Xeon).", "r²SCAN+rVV10 single point, 3 runs (8 atoms): from 25 s (36 k-points, spin-polarised) to 27 s (45 k-points, spin-polarised) on 4 vCPUs (Intel Xeon), summing to 78 s.", "r²SCAN+rVV10 single point, 24 runs (spin-polarised, light settings): from 8 s (8 atoms, 5×5×5 k-mesh) to 40 s (32 atoms, 40 k-points) on 16 vCPUs (Intel Xeon), summing to 6.7 min.", "r²SCAN+rVV10 relaxation, 8 runs (spin-polarised): from 9 s (8 atoms, 64 k-points, 3 steps) to 66 s (8 atoms, 448 k-points, 5 steps) on 16 vCPUs, summing to 5.2 min.", "r²SCAN+rVV10 single point (16 atoms, 75 k-points, spin-polarised, light settings): 2.1 min on 16 vCPUs (Intel Xeon).", "r²SCAN+rVV10 single point with band energies, 3 runs (32 atoms, spin-polarised): from 47 s (16 k-points, bands at 11 k-points) to 3.4 min (48 k-points, bands at 47 k-points) on 16 vCPUs (Intel Xeon), summing to 6.0 min.", "r²SCAN+rVV10+SOC single point with band energies (32 atoms, 16 k-points, bands at 11 k-points): 2.0 min on 16 vCPUs (Intel Xeon).", "Together these used 6.0 vCPU-hours."]}}